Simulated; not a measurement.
{"formula": "Cu2O", "space_group": "Pn-3m", "property": "a dopant's or impurity's charge states, levels and formation energy", "of": {"defect": "As on Cu's site"}, "series": ["Guests on Cu's site in Cu2O (Pn-3m)", "As on Cu's site in different crystals"], "results": {"r²SCAN": {"method": {"name": "r²SCAN supercell at one k-point, searched from several starting structures in PBEsol, corrected for its size, and set against HSE06's band edges, with the energies of the states that are stable or nearly so from a larger supercell of 120 atoms", "program": "VASP 6.6.1 for the supercells and the alignment of the band edges, and our DFT code for the host's permittivities, gap in HSE06 and competing phases, with our own scripts for the search, the relaxations and the size correction", "known_error": "As it's run here, against 16 measured levels of s and p elements on a site (12 in Si or Ge), this method was 0.09 eV off on average, or 7% of the gap (34% at worst), where guessing mid-gap is 31% off. That passed our mark. It gave no value for 2 more. The tests of the method as it's run here weren't blind: the calculation, and our rules for which values count, were refined after results on those cases had been seen, though nothing was fitted to them. Formation energies were checked only for 8 interstitial 3d metals in Si, and were 0.43 eV (16%) from measured ones on average, and mostly too low.", "formation_energies": "They are VASP's, all shifted by under 0.01 eV, which is our DFT code's difference from it on single points at a charge of 0, each with its own elements. That is because VASP's PAW files here are lighter."}, "values": {"host_band_gap_in_HSE06_eV": 2.03, "stable_charges": [1, 0, -1, -2], "further_charges_may_be_stable": true, "transition_levels": [{"charges": "+1/0", "above_valence_band_eV": 0.89, "below_conduction_band_eV": 1.14}, {"charges": "0/-1", "above_valence_band_eV": 1.04, "below_conduction_band_eV": 0.99}, {"charges": "-1/-2", "above_valence_band_eV": 1.95, "below_conduction_band_eV": 0.08}], "formation_energy_with_fermi_level_at_valence_band_top_eV": {"+1": 1.39, "0": 2.29, "-1": 3.33, "-2": 5.28}, "formation_energy_with_fermi_level_in_mid_gap_eV": 2.29, "growth_for_these_energies": {"favours_the_defect": "most", "chemical_potentials_from_elements_at_0_K_eV": {"As": -0.83, "Cu": 0.0}, "in_equilibrium_with": ["the phases into which the crystal would decompose, in its place", "elemental Cu", "solid CuO from the Materials Project", "solid CuAs₂O₄ from the Materials Project"]}, "unpaired_electrons": {"+1": 1, "0": 2, "-1": 1, "-2": 0}, "capture_of_a_carrier": {"charge_before": -1, "captures": "hole", "zero_phonon_line_eV": 1.04, "relaxation_energy_eV": null, "mean_phonon_energy_meV": null, "huang_rhys_factor": null, "classical_barrier_to_nonradiative_capture_eV": null, "emission_peak_if_radiative_eV": null, "emission_width_at_300_K_eV": null}}, "bader_charges": {"method": "Bader's partition of r²SCAN's density in our DFT code, on VASP's structures and spins, in units of e. They are usually much smaller than formal charges.", "by_the_cell's_charge": {"+2": {"guest": 0.63, "atom_that_it_replaces": 0.57, "nearest_neighbours": [{"element": "O", "count": 2, "mean_charge": -1.14, "in_the_perfect_crystal": -1.15}]}, "+1": {"guest": 0.47, "atom_that_it_replaces": 0.57, "nearest_neighbours": [{"element": "O", "count": 2, "mean_charge": -1.15, "in_the_perfect_crystal": -1.15}]}, "0": {"guest": 0.27, "atom_that_it_replaces": 0.57, "nearest_neighbours": [{"element": "O", "count": 2, "mean_charge": -1.15, "in_the_perfect_crystal": -1.15}]}, "−1": {"guest": 0.51, "atom_that_it_replaces": 0.57, "nearest_neighbours": [{"element": "O", "count": 1, "mean_charge": -1.18, "in_the_perfect_crystal": -1.15}]}, "−2": {"guest": 0.38, "atom_that_it_replaces": 0.57, "nearest_neighbours": [{"element": "O", "count": 1, "mean_charge": -1.2, "in_the_perfect_crystal": -1.15}]}}}, "second_code": {"method": "Our DFT code repeated the stable states in r²SCAN as single points on VASP's structures and spins, with its own PAW files and its own energies of the elements. It then searched each for a lower electronic state, with the spin free and the atoms held. The structures, the band edges, any change in a larger supercell and any hydrogen-like estimate are taken from the first calculation, so those aren't checked.", "levels_above_valence_band": {"(+1/0)": {"VASP_eV": 0.89, "dft_eV": 0.88, "difference_as_percent_of_the_gap": -0.6}, "(0/−1)": {"VASP_eV": 1.04, "dft_eV": 1.14, "difference_as_percent_of_the_gap": 4.8}, "(−1/−2)": {"VASP_eV": 1.95, "dft_eV": 1.95, "difference_as_percent_of_the_gap": -0.2}}, "formation_energy_from_the_elements_in_mid_gap": {"VASP_eV": 1.45, "dft_eV": 1.45, "difference_as_percent": 0.1}, "search_by_charge": {"+2": "It found no state more than 0.05 eV lower.", "+1": "It found no state more than 0.05 eV lower.", "0": "It found no state more than 0.05 eV lower.", "−1": "It found no state more than 0.05 eV lower.", "−2": "It found no state more than 0.05 eV lower."}}, "g0w0": {"method": "Our DFT code ran G₀W₀ from r²SCAN, without spin–orbit coupling, on the host's own cell, with a k-mesh of 4×4×4, and on the defect's closed shells, with the supercell's 54 sites and one k-point. A closed shell's quasiparticle gives the level with the atoms held, and our own code corrects that for the cell's size, taking its charge as a point. VASP's energy of the relaxation that follows is added where an electron leaves, and subtracted where one arrives. A level that takes several electrons at once is the mean of its steps. These levels weren't converged in the cell's size or checked against measurements, and a d or f level can depend strongly on the functional from which G₀W₀ starts.", "host's_gap_eV": 1.7, "levels": {"(−1/−2)": {"r²SCAN's_level_as_percent_of_HSE06's_gap": 96, "G₀W₀'s_level_above_its_valence_band_eV": 1.66, "as_percent_of_its_gap": 97, "steps": [{"from_charge": -2, "to_charge": -1, "G₀W₀'s_level_with_the_atoms_held_eV": 1.34, "r²SCAN's_relaxation_energy_eV": 0.26, "change_in_a_larger_supercell_eV": 0.05}]}}}}, "HSE06": {"method": {"name": "HSE06 supercell at one k-point, with the atoms relaxed from where r²SCAN left them after a search in PBEsol, and also from where the other hybrid did, and corrected for its size, with r²SCAN's changes of energy in a larger supercell of 120 atoms", "program": "Our DFT code, after the semilocal runs in VASP 6.6.1, with our own scripts for the search, the relaxations and the size correction", "known_error": "As it's run here, against 18 measured levels of s and p elements on a site (13 in Si or Ge), this method was 0.08 eV off on average, or 9% of the gap (36% at worst), and mostly too high, where guessing mid-gap is 32% off. That passed our mark. The tests of the method as it's run here weren't blind: the calculation, and our rules for which values count, were refined after results on those cases had been seen, though nothing was fitted to them."}, "values": {"host_band_gap_eV": 2.03, "stable_charges": [1, 0, -1, -2], "transition_levels": [{"charges": "+1/0", "above_valence_band_eV": 0.4, "below_conduction_band_eV": 1.63}, {"charges": "0/-1", "above_valence_band_eV": 1.53, "below_conduction_band_eV": 0.5}, {"charges": "-1/-2", "above_valence_band_eV": 1.8, "below_conduction_band_eV": 0.23}], "capture_of_a_carrier": {"charge_before": -1, "captures": "hole", "zero_phonon_line_eV": 1.53, "relaxation_energy_eV": 0.9, "mean_phonon_energy_meV": null, "huang_rhys_factor": null, "classical_barrier_to_nonradiative_capture_eV": null, "emission_peak_if_radiative_eV": 0.63, "emission_width_at_300_K_eV": 0.51}}}, "DD-RSH-CAM": {"method": {"name": "DD-RSH-CAM supercell at one k-point, with the atoms relaxed from where r²SCAN left them after a search in PBEsol, and also from where the other hybrid did, and corrected for its size, with r²SCAN's changes of energy in a larger supercell of 120 atoms", "program": "Our DFT code, after the semilocal runs in VASP 6.6.1, with our own scripts for the search, the relaxations and the size correction", "known_error": "As it's run here, against 16 measured levels of s and p elements on a site (13 in Si or Ge), this method was 0.10 eV off on average, or 10% of the gap (42% at worst), and mostly too high, where guessing mid-gap is 31% off. That passed our mark. It gave no value for 2 more. The tests of the method as it's run here weren't blind: the calculation, and our rules for which values count, were refined after results on those cases had been seen, though nothing was fitted to them."}, "values": {"host_band_gap_eV": 2.34, "stable_charges": null, "transition_levels": [{"charges": "+1/0", "above_valence_band_eV": null, "below_conduction_band_eV": null}]}}}, "agreement": "The functionals r²SCAN and HSE06 agree that this defect can turn positive (a donor level) or negative (an acceptor level), and that it is stable at a charge of +1, 0, −1 and −2. A level counts here however deep it is, and needn't dope the crystal. Further charges may be stable in r²SCAN. The defect has no settled list of charges in DD-RSH-CAM. Of the levels that can be compared, (+1/0) differs most: r²SCAN and HSE06 put it 44% and 20% of the way up their gaps, and differ by 24% of the gap. Levels that aren't settled in DD-RSH-CAM are left out of this comparison, and may differ more. These results aren't independent: the hybrids start from r²SCAN's structures and spins, or from each other's, and try no other charge, and r²SCAN takes HSE06's band edges.", "formation_energy_from_the_elements_in_mid_gap": {"about": "The guest comes from its element at 0 K, and any atom that it replaces returns to its own, so no compound limits their chemical potentials. The Fermi level is in the middle of HSE06's gap, and each method has its own lowest charge there. The elements have r²SCAN's structures and magnetic orders in each method, but for weak moments and moves worth under 0.05 eV, and any change that r²SCAN found in a larger supercell is added in each. Unless it's noted otherwise, the r²SCAN and rev-vdW-DF2 values are VASP's, shifted by our DFT code's difference from it on single points in r²SCAN. The HSE06 value comes from the same code and supercells as its levels, with no dispersion forces. The rev-vdW-DF2 value comes from single points in VASP on r²SCAN's structures and spins, at each charge within 0.5 eV of the lowest in r²SCAN. HSE06's and rev-vdW-DF2's formation energies haven't been checked against measurements. The charge in mid-gap is 0 in r²SCAN, 0 in HSE06, −1 in rev-vdW-DF2.", "r²SCAN": {"program": "VASP, shifted towards our DFT code", "charge": 0, "energy_eV": 1.45}, "HSE06": {"program": "our DFT code", "charge": 0, "energy_eV": 1.84, "by_charge_with_fermi_level_at_valence_band_top_eV": {"+1": 1.44, "0": 1.84, "−1": 3.37, "−2": 5.17}}, "rev-vdW-DF2": {"program": "VASP, shifted towards our DFT code", "charge": -1, "energy_eV": 1.22}, "agreement": {"on_the_sign": "they agree", "spread_eV": 0.62, "spread_as_percent_of_the_mean_size": 41}}, "explaining_quantities": {"about": "These are for the first supercell, and the charges that came out stable, except those whose energy is only an estimate. Each functional relaxes from the last one's structure, and stops once it's predicted to gain under 8 meV more (16 in r²SCAN, after its first step), so distances may be a few hundredths of an Å off its own minimum, or still the last one's. One k-point can split bonds that should be equal, by as much as 6% for a soft centre in a narrow gap, and so a splitting of that size doesn't show a real distortion. A guest's move off its site may be false too. Orbitals are Kohn–Sham ones at the supercell's one k-point, which misses the band edges, and count from that functional's own valence-band top with no correction for the cell's charge, so they aren't transition levels. The nearest atoms needn't all be bonded.", "host_band_edges_on_r²SCAN's_structure_with_the_mean_potentials_aligned": {"r²SCAN": {"valence_band_top_eV": 0.0, "conduction_band_bottom_eV": 0.79}, "HSE06": {"valence_band_top_eV": -0.82, "conduction_band_bottom_eV": 1.21}}, "host_static_permittivity_in_r²SCAN_principal_values": [9.2, 9.2, 9.2], "r²SCAN": {"moments_and_shares": "within VASP's atomic spheres", "nearest_atoms_of_the_replaced_atom_Å": {"O": [1.84, 1.84]}, "by_charge": {"+2": {"is_settled": false, "nearest_atoms_Å": {"O": [2.03, 2.04]}, "guest_off_its_site_Å": 0.03, "largest_move_of_a_host_atom_Å": 0.22, "the_cell's_moment_μB": 0, "highest_filled_orbital": {"eV": -0.18, "percent_on_the_guest": 0}, "lowest_empty_orbital": {"eV": 0.17, "percent_on_the_guest": 17}}, "+1": {"nearest_atoms_Å": {"O": [2.06, 2.07]}, "guest_off_its_site_Å": 0.02, "largest_move_of_a_host_atom_Å": 0.24, "the_cell's_moment_μB": 1, "moment_on_the_guest_μB": 0.21, "highest_filled_orbital": {"eV": 0.14, "percent_on_the_guest": 16}, "lowest_empty_orbital": {"eV": 0.26, "percent_on_the_guest": 19}}, "0": {"nearest_atoms_Å": {"O": [2.11, 2.11]}, "guest_off_its_site_Å": 0.0, "largest_move_of_a_host_atom_Å": 0.27, "the_cell's_moment_μB": 2, "moment_on_the_guest_μB": 0.41, "highest_filled_orbital": {"eV": 0.24, "percent_on_the_guest": 18}, "lowest_empty_orbital": {"eV": 0.76, "percent_on_the_guest": 20}}, "-1": {"nearest_atoms_Å": {"O": [1.77], "Cu": [2.4]}, "guest_off_its_site_Å": 0.79, "largest_move_of_a_host_atom_Å": 1.91, "the_cell's_moment_μB": 1, "moment_on_the_guest_μB": 0.15, "highest_filled_orbital": {"eV": 0.29, "percent_on_the_guest": 12}, "lowest_empty_orbital": {"eV": 0.65, "percent_on_the_guest": 15}}, "-2": {"nearest_atoms_Å": {"O": [1.8], "Cu": [2.35]}, "guest_off_its_site_Å": 0.85, "largest_move_of_a_host_atom_Å": 1.93, "the_cell's_moment_μB": 0, "highest_filled_orbital": {"eV": 0.35, "percent_on_the_guest": 7}, "lowest_empty_orbital": {"eV": 1.15, "percent_on_the_guest": 3}}}}, "HSE06": {"moments_and_shares": "Hirshfeld's and Voronoi's, in our DFT code", "nearest_atoms_of_the_replaced_atom_Å": {"O": [1.84, 1.84]}, "by_charge": {"+1": {"nearest_atoms_Å": {"O": [2.03, 2.03]}, "guest_off_its_site_Å": 0.01, "largest_move_of_a_host_atom_Å": 0.2, "the_cell's_moment_μB": 1, "moment_on_the_guest_μB": 0.37, "highest_filled_orbital": {"eV": 0.15, "percent_on_the_guest": 27}, "lowest_empty_orbital": {"eV": 0.93, "percent_on_the_guest": 30}}, "0": {"nearest_atoms_Å": {"O": [2.09, 2.09]}, "guest_off_its_site_Å": 0.0, "largest_move_of_a_host_atom_Å": 0.25, "the_cell's_moment_μB": 2, "moment_on_the_guest_μB": 0.75, "highest_filled_orbital": {"eV": 0.32, "percent_on_the_guest": 29}, "lowest_empty_orbital": {"eV": 1.71, "percent_on_the_guest": 31}}, "-1": {"nearest_atoms_Å": {"O": [1.74], "Cu": [2.4]}, "guest_off_its_site_Å": 0.77, "largest_move_of_a_host_atom_Å": 1.89, "the_cell's_moment_μB": 1, "moment_on_the_guest_μB": 0.31, "highest_filled_orbital": {"eV": 0.42, "percent_on_the_guest": 20}, "lowest_empty_orbital": {"eV": 1.53, "percent_on_the_guest": 25}}, "-2": {"nearest_atoms_Å": {"O": [1.78], "Cu": [2.33]}, "guest_off_its_site_Å": 0.85, "largest_move_of_a_host_atom_Å": 1.94, "the_cell's_moment_μB": 0, "highest_filled_orbital": {"eV": 0.58, "percent_on_the_guest": 14}, "lowest_empty_orbital": {"eV": 2.35, "percent_on_the_guest": 5}}}}, "DD-RSH-CAM": {"moments_and_shares": "Hirshfeld's and Voronoi's, in our DFT code", "nearest_atoms_of_the_replaced_atom_Å": {"O": [1.84, 1.84]}, "by_charge": {"+1": {"is_settled": false, "nearest_atoms_Å": {"O": [2.12, 2.12]}, "guest_off_its_site_Å": 0.02, "largest_move_of_a_host_atom_Å": 0.29, "the_cell's_moment_μB": 1, "moment_on_the_guest_μB": 0.24, "highest_filled_orbital": {"eV": 1.13, "percent_on_the_guest": 2}, "lowest_empty_orbital": {"eV": 2.47, "percent_on_the_guest": 16}}, "0": {"is_settled": false, "nearest_atoms_Å": {"O": [2.12, 2.12]}, "guest_off_its_site_Å": 0.0, "largest_move_of_a_host_atom_Å": 0.28, "the_cell's_moment_μB": 2, "moment_on_the_guest_μB": 0.53, "highest_filled_orbital": {"eV": 0.95, "percent_on_the_guest": 2}, "lowest_empty_orbital": {"eV": 2.78, "percent_on_the_guest": 24}}}}}, "structure": {"host": {"relaxed_in": "r²SCAN", "relaxed_by": "our DFT code", "origin_choice": 2, "cell": {"a": 4.247}, "sites": [["Cu", "4b", 0, 0, 0], ["O", "2a", 0.25, 0.25, 0.25]], "starting_structure": "a measured one from the Crystallography Open Database"}, "defect_in_r²SCAN": {"supercell_vectors_Å": [[0.0, -4.247, -8.493], [-8.493, 0.0, 4.247], [-4.247, 8.493, 0.0]], "the_16_nearest_atoms_from_the_guest_by_charge_Å": {"+2, not settled": [["O", -1.19, -1.16, -1.17], ["O", 1.18, 1.17, 1.18], ["Cu", 2.02, -1.99, -0.02], ["Cu", -2.03, 1.98, 0.01], ["Cu", -0.01, -2.02, 2.02], ["Cu", 0.0, 2.02, -2.03], ["Cu", 2.03, -0.01, -2.02], ["Cu", -2.05, 0.0, 2.01], ["Cu", -0.11, -2.25, -2.17], ["Cu", 0.08, 2.25, 2.18], ["Cu", 2.25, 2.2, 0.09], ["Cu", -2.28, -2.18, -0.09], ["Cu", 2.24, 0.1, 2.23], ["Cu", -2.28, -0.11, -2.22], ["O", 0.99, -3.15, 0.97], ["O", -1.01, 3.14, -0.99]], "+1": [["O", -1.2, -1.18, -1.19], ["O", 1.19, 1.19, 1.2], ["Cu", -0.01, -2.01, 1.99], ["Cu", -0.01, 2.0, -2.0], ["Cu", -2.05, 2.0, 0.01], ["Cu", 2.05, -2.01, -0.02], ["Cu", 2.04, -0.01, -2.04], ["Cu", -2.05, 0.0, 2.03], ["Cu", -0.1, -2.26, -2.18], ["Cu", 2.25, 2.2, 0.1], ["Cu", 0.07, 2.26, 2.19], ["Cu", -2.27, -2.18, -0.1], ["Cu", 2.25, 0.1, 2.22], ["Cu", -2.28, -0.11, -2.22], ["O", 0.99, -3.16, 0.97], ["O", 0.98, 0.98, -3.16]], "0": [["O", 1.24, 1.21, 1.2], ["O", -1.23, -1.22, -1.2], ["Cu", -2.01, 0.0, 2.02], ["Cu", -0.01, 2.02, -2.01], ["Cu", 0.02, -2.03, 2.01], ["Cu", -2.02, 2.03, 0.01], ["Cu", 2.03, -2.03, -0.01], ["Cu", 2.03, 0.0, -2.04], ["Cu", 0.1, 2.23, 2.21], ["Cu", -0.09, -2.24, -2.21], ["Cu", 2.27, 0.1, 2.21], ["Cu", -2.27, -0.1, -2.22], ["Cu", -2.28, -2.23, -0.09], ["Cu", 2.28, 2.23, 0.09], ["O", -1.02, -1.04, 3.17], ["O", 1.02, 1.04, -3.18]], "-1": [["O", -0.51, 1.48, -0.82], ["Cu", 0.1, -1.51, -1.86], ["Cu", -1.79, -1.58, -0.3], ["O", 1.5, 1.68, 1.23], ["Cu", -1.68, 0.18, -1.98], ["Cu", 2.44, -1.47, 0.11], ["Cu", -1.69, 0.64, 2.26], ["Cu", 0.43, -1.6, 2.46], ["O", 1.51, -2.56, 1.31], ["Cu", 2.56, 0.72, -2.09], ["Cu", -1.69, 2.98, 0.15], ["O", -2.7, 1.8, 1.21], ["O", -0.67, -0.45, 3.38], ["Cu", 2.56, 0.68, 2.33], ["Cu", 0.5, 2.74, 2.32], ["Cu", 0.43, 2.99, -2.01]], "-2": [["O", -0.59, 1.54, -0.73], ["Cu", -1.52, 0.12, 1.78], ["Cu", -0.01, -1.55, -1.78], ["Cu", -1.85, -1.52, -0.07], ["Cu", -1.73, 0.21, -1.83], ["O", 1.46, 1.82, 1.44], ["Cu", 2.43, -1.48, 0.4], ["Cu", 0.27, -1.52, 2.71], ["Cu", 2.53, 0.73, -1.87], ["O", 1.39, -2.5, 1.59], ["Cu", -1.76, 2.94, 0.42], ["Cu", 0.38, -3.49, 0.37], ["Cu", 0.33, 3.04, -1.82], ["O", -2.66, 1.77, 1.57], ["Cu", 2.44, 0.72, 2.5], ["O", 3.45, -0.51, -0.84]]}}}, "notes": {"on all the methods": ["Charges from +4 to −2 were calculated, in a supercell of 54 atoms whose images lie 9.5 Å apart. There, at one mean-value k-point, away from Γ, VASP relaxed 69 defect structures with PBEsol, and then, with r²SCAN, the best at each charge that the defect held. A relaxation stops, often at its first step in the second functional, once it is predicted to gain under 4 meV more in the first or 8 meV in the second (16 after its first step), and that gain is counted. One that runs out of steps may have up to 50 meV left. The size correction (after Kumagai and Oba) uses a static permittivity of 9.2. Of the structures in PBEsol, 36 began from random distortions, at charges of +2, +1, 0, −1 and −2. Where PBEsol left other forms near the best there, the lowest few were relaxed in r²SCAN too. Last, five in PBEsol began from the best structure of a nearby charge. That stage, with its finds carried to nearby charges, lowered the first supercell's own state by 0.38 eV at −1 and 0.56 eV at −2. Since the first supercell's size can decide between close structures, two more of them, at a charge of 0, were relaxed in r²SCAN in a larger one too. No clearly lower state came of that.", "Only the nearest neighbours are listed, so longer bonds may be left out.", "Every value leaves out spin–orbit coupling, which in r²SCAN narrows the host's gap by 0.09 eV (11%).", "The host was relaxed with its symmetry kept. On a coarser k-mesh that both codes took, VASP's gap with the supercell's PAW files differs from our DFT code's in HSE06 by +0.007 eV (+0.4%), and in DD-RSH-CAM by +0.018 eV (+0.8%).", "DD-RSH-CAM's share of exact exchange comes from the electronic permittivity in r²SCAN, and wasn't made self-consistent. Fitted to the screening in the random-phase approximation on r²SCAN's bands, its inverse range is 1.37 Å⁻¹.", "The search can still miss a lower structure. In 91 settled defects of a random sample, twelve further random starting structures at each charge that they held lowered the least energy at some Fermi level by over 0.1 eV in 11, in r²SCAN's first supercell. The median of those falls was 0.4 eV (17% of the gap), and the largest 1.9 eV. Counting unstable charges too, 27 of 424 states fell by over 0.1 eV. This record's values include no such further random structures.", "At a charge of −1, the stage with random starts replaced the search's earlier state, for a gain of under 0.5 eV. That earlier state didn't go on to any larger supercell or hybrid, where it could be the lower. ", "To scale any error here, 0.1 eV is 4.9% of this crystal's gap in HSE06. The tests and other runs of ours that the methods' notes cite mostly used earlier builds of the programs."], "on r²SCAN": ["Aligned by the mean electrostatic potential, HSE06's valence-band top lies 0.82 eV below r²SCAN's, and its conduction-band bottom 0.42 eV above r²SCAN's, whose gap is 0.79 eV with the supercell's settings. Unless it is said below, a deep level stays put while those edges move, so its depth changes by that edge's shift.", "With r²SCAN, VASP also relaxed the states that are stable or nearly so in a larger supercell, of 120 atoms whose images lie 12.7 Å apart, and corrected them likewise. That changed their energies by +0.01 eV at +2, +0.02 eV at +1, +0.02 eV at 0, −0.03 eV at −1 and +0.02 eV at −2. The results include those changes, while the structures and the relaxation that follows a capture are the first cell's. Any other charge takes the change of the nearest one that was repeated. Counting from the valence-band top, the first cell alone gave (+2/+1) at 0.45 eV; (+1/0) at 0.90 eV; (0/−1) at 1.09 eV; (−1/−2) at 1.90 eV. Not all of that is settled.", "It isn't clear whether one of its orbitals shifts with a band edge from r²SCAN to HSE06, which leaves its level (+2/+1) unsettled.", "At a charge of +2, it has 2 O at 2.04 Å, where Cu had 2 O at 1.84 Å. At a charge of +1, with one unpaired electron and 69% of the atoms' spin on one As and four Cu, it has 2 O at 2.06 Å, where Cu had 2 O at 1.84 Å. At a charge of 0, with two unpaired electrons, it has 2 O at 2.11 Å, where Cu had 2 O at 1.84 Å. At a charge of −1, with one unpaired electron and 57% of the atoms' spin on one As, one O and three Cu, it has 1 O at 1.77 Å, where Cu had 2 O at 1.84 Å (of which 1 O is now 2.57 Å away), and lies 0.8 Å off the site, and one O atom has moved 1.9 Å off its site. At a charge of −2, it has 1 O at 1.80 Å, where Cu had 2 O at 1.84 Å (of which 1 O is now 2.75 Å away), and lies 0.8 Å off the site, and one O atom has moved 1.9 Å off its site.", "These energies put the crystal 34 meV per atom above its competing phases of other formulas, so it is taken as level with them, which narrows the chemical potentials' range or fixes them.", "At a charge of −1 the defect can capture a hole from the valence-band top, which frees 1.04 eV. The atoms then rearrange, by 14.2 amu^½ Å in mass-weighted distance. An atom moves by 1.5 Å or more, even to the nearest copy of the final structure. Any error in HSE06's gap passes into these energies. With the atoms held, the captured hole's level lies near its band as the supercell's own run has that, which needn't be at the edge from which these energies count. So it may be mixed with that band's states, which would weaken the forces, and the relaxation energy, the phonons' energy, the Huang–Rhys factor, the barrier and any emission aren't settled. One pair of parabolas doesn't describe so long a move, so the phonons' energy, the Huang–Rhys factor and the barrier can't be trusted. In our tests of an earlier version of this method in GaN, emission peaks were 0.15 to 0.9 eV too low, or 4 to 26% of its gap.", "That near the conduction-band bottom, and at so high a charge, (−1/−2) may not lie in the gap at all, given the error of the correction for the cell's size.", "The energy at a charge of +2 turns on whether one of its orbitals shifts with a band edge from r²SCAN to HSE06, so neither that nor its levels are settled. Whether a charge more positive than +1 is stable isn't known, since that turns on an energy that this method can't give.", "These numbers aren't settled, and are only for information. With the Fermi level at the valence-band top, the formation energy came out at 0.94 eV at a charge of +2. Counted from the valence-band top, the runs put the level (+2/+1) at 0.46 eV.", "O₂ is taken as no richer than at 1000 K and 1 bar, and all else is at 0 K.", "The level (−1/−2) lies inside r²SCAN's own conduction band, and would leave the gap if it moved with that edge to HSE06's. The charge 0 is stable by only 0.07 eV, which is within this method's error, so it may not be stable at all.", "The chemical potentials rest on energies at 0 K in r²SCAN, by our DFT code, of the elements, the host and any competing phases, each relaxed within its symmetry and searched for lower magnetic states in small cells. Those phases were picked from lists of known and predicted crystals by earlier calculations and learned potentials' estimates, so one may have been missed. Unmeasured cells that seem to be only the host with a little of the guest weren't counted."], "on HSE06": ["Our DFT code then relaxed the perfect cell and six of the defect's structures in HSE06, on the same lattice. The perfect cell's atoms moved by up to 0.01 Å, which gained 0.01 eV, and the defect's structures were given the same moves beforehand. The valence-band top is the perfect cell's highest level, moved by HSE06's step from its k-point to the true top, and the gap of 2.0 eV is HSE06's by our DFT code.", "At each structure's end our DFT code searched for a lower electronic state, with the net spin free. The atoms were held in that search, so it can miss a state that is lower only once they have moved. For the states that count it found none more than 0.03 eV lower.", "At a charge of −2 the defect was also relaxed from the structure and spin that it has in DD-RSH-CAM, which gave no clearly lower state that it holds tightly.", "With r²SCAN, VASP also relaxed the states that are stable or nearly so in a larger supercell, of 120 atoms whose images lie 12.7 Å apart, and corrected them likewise. That changed their energies by +0.01 eV at +2, +0.02 eV at +1, +0.02 eV at 0, −0.03 eV at −1 and +0.02 eV at −2. HSE06 wasn't run in that cell, and its energies at those charges are given the same changes. Any other charge takes the change of the nearest one that was repeated.", "As the Fermi level rises through the gap, the defect's charge goes from +1 to 0, then −1, then −2. (+1/0) lies 0.40 eV above the valence-band top and 1.63 eV below the conduction-band bottom. (0/−1) lies 1.53 eV above the valence-band top and 0.50 eV below the conduction-band bottom. (−1/−2) lies 1.80 eV above the valence-band top and 0.23 eV below the conduction-band bottom.", "Counting from the valence-band top, the study from r²SCAN's energies, in the same gap, has (+2/+1) at 0.46 eV; (+1/0) at 0.89 eV; (0/−1) at 1.04 eV; (−1/−2) at 1.95 eV. Not all of that study's levels are settled.", "At a charge of +1, with one unpaired electron and 31% of the atoms' spin on one As, it has 2 O at 2.03 Å, where Cu had 2 O at 1.84 Å. At a charge of 0, with two unpaired electrons and 36% of the atoms' spin on one As, it has 2 O at 2.09 Å, where Cu had 2 O at 1.84 Å. At a charge of −1, with one unpaired electron, it has 1 O at 1.74 Å, where Cu had 2 O at 1.84 Å (of which 1 O is now 2.57 Å away), and lies 0.8 Å off the site, and one O atom has moved 1.9 Å off its site. At a charge of −2, it has 1 O at 1.78 Å, where Cu had 2 O at 1.84 Å (of which 1 O is now 2.76 Å away), and lies 0.8 Å off the site, and one O atom has moved 1.9 Å off its site.", "The defect's own relaxation in HSE06 gained 0.05 eV at +2, 0.04 eV at +1, 0.03 eV at 0, 0.07 eV at −1 and 0.13 eV at −2.", "At a charge of −1 the defect can capture a hole from the valence-band top, which frees 1.53 eV. The atoms then rearrange, by 13.5 amu^½ Å in mass-weighted distance, and give 0.90 eV to phonons, so the emission peaks at 0.63 eV. An atom moves by 1.5 Å or more, even to the nearest copy of the final structure. Any error in HSE06's gap passes into these energies. One pair of parabolas doesn't describe so long a move, so the phonons' energy, the Huang–Rhys factor and the barrier can't be trusted. This hybrid's light, as it's calculated here, wasn't checked against measurement.", "That near the conduction-band bottom, and at so high a charge, (−1/−2) may not lie in the gap at all, given the error of the correction for the cell's size."], "on DD-RSH-CAM": ["Our DFT code then relaxed the perfect cell and seven of the defect's structures in DD-RSH-CAM, on the same lattice. The perfect cell's atoms moved by up to 0.01 Å, which gained 0.01 eV, and the defect's structures were given the same moves beforehand. The valence-band top is the perfect cell's highest level, moved by DD-RSH-CAM's step from its k-point to the true top, and the gap of 2.3 eV is DD-RSH-CAM's by our DFT code. DD-RSH-CAM's share of exact exchange falls from 100% at short range to 12% at long range, which is the inverse of the crystal's electronic permittivity, and is half way between at 0.3 Å. In our tests DD-RSH-CAM gives Cu₂O its measured gap, but makes those of CuCl, CuBr and CuI 0.5 to 0.8 eV too wide.", "At each structure's end our DFT code searched for a lower electronic state, with the net spin held, since that search didn't finish in the perfect cell. The atoms were held in that search, so it can miss a state that is lower only once they have moved. For the states that count it found none more than 0.03 eV lower.", "At a charge of −1 the defect was also relaxed from the structure and spin that it has in HSE06, which gave no clearly lower state that it holds tightly. At a charge of −2 the defect was also relaxed from the structure and spin that it has in HSE06, which gave no clearly lower state that it holds tightly.", "With r²SCAN, VASP also relaxed the states that are stable or nearly so in a larger supercell, of 120 atoms whose images lie 12.7 Å apart, and corrected them likewise. That changed their energies by +0.01 eV at +2, +0.02 eV at +1, +0.02 eV at 0, −0.03 eV at −1 and +0.02 eV at −2. DD-RSH-CAM wasn't run in that cell, and its energies at those charges are given the same changes. Any other charge takes the change of the nearest one that was repeated.", "As the Fermi level rises through the gap, the defect's charge seems to go from +1 to 0. (+1/0) isn't settled, and came out 1.43 eV above the valence-band top and 0.91 eV below the conduction-band bottom. No negative state was found to be stable in the gap (though the crossing (0/−1) lies only 0.21 eV inside the conduction band).", "Counting from the valence-band top, the study from r²SCAN's energies, in HSE06's gap of 2.0 eV, has (+2/+1) at 0.46 eV; (+1/0) at 0.89 eV; (0/−1) at 1.04 eV; (−1/−2) at 1.95 eV. That puts (+2/+1) 1.58 eV, (+1/0) 1.14 eV, (0/−1) 0.99 eV and (−1/−2) 0.08 eV below HSE06's conduction-band bottom. Not all of that study's levels are settled.", "At a charge of +1, with one unpaired electron, it has 2 O at 2.12 Å, where Cu had 2 O at 1.84 Å. At a charge of 0, with two unpaired electrons and 35% of the atoms' spin on one As and six Cu, it has 2 O at 2.12 Å, where Cu had 2 O at 1.84 Å.", "At a charge of −2 it can rearrange, but the best such structure that was found misses being stable by 0.21 eV where it comes nearest: it has 1 O at 1.75 Å, where Cu had 2 O at 1.84 Å (of which 1 O is now 2.74 Å away), and lies 0.8 Å off the site, and one O atom has moved 2.0 Å off its site.", "The defect's own relaxation in DD-RSH-CAM gained 0.12 eV at +2, 0.13 eV at +1, 0.05 eV at 0, 0.26 eV at −1 and 0.36 eV at −2.", "The following capture's numbers are only for information, and aren't settled, since its level isn't. At a charge of 0 the defect can capture a hole from the valence-band top, which frees 1.43 eV. The atoms then move, by 1.2 amu^½ Å in mass-weighted distance, and give 0.05 eV to phonons, so the emission peaks at 1.38 eV. They relax too little within the cell for the phonons' energy to be told from noise, but by a classical estimate the band is 0.12 eV wide at half its height at 300 K. As it came, that energy is 45 meV, for a Huang–Rhys factor of 1.1, which is only for information. The two states' parabolas cross 9.3 eV up, which is the classical barrier to capture without light. Any error in DD-RSH-CAM's gap passes into these energies."]}, "run_times": ["HSE06 single point, with a search for lower states, in our DFT code, 2 runs (54 atoms): 329 to 507 s each on 8 vCPUs (AMD EPYC).", "HSE06 relaxation, with a search for lower states, in our DFT code, 7 runs (54 atoms): 165 to 3,748 s each on 8 vCPUs (AMD EPYC, Intel Xeon).", "HSE06 band edges of the host in our DFT code (6 atoms): 7 s on 16 vCPUs (AMD EPYC).", "DD-RSH-CAM single point, with a search for lower states, in our DFT code, 2 runs (54 atoms): 1,625 to 2,139 s each on 8 vCPUs (AMD EPYC).", "DD-RSH-CAM relaxation, with a search for lower states, in our DFT code, 9 runs (54 atoms): 234 to 7,110 s each on 8 vCPUs (AMD EPYC, Intel Xeon).", "DD-RSH-CAM band edges of the host in our DFT code (6 atoms): 8 s on 16 vCPUs (AMD EPYC).", "HSE06 single point of a reference in our DFT code, 2 runs (1 to 2 atoms): 38 to 57 s each on 8 vCPUs (AMD EPYC).", "r²SCAN single point, with a search for lower states, in our DFT code, 6 runs (54 atoms): 70 to 199 s each on 8 vCPUs (AMD EPYC, Intel Xeon).", "r²SCAN single point of a reference in our DFT code, 2 runs (1 to 2 atoms): 4 to 6 s each on 8 vCPUs (AMD EPYC).", "G₀W₀ of the host in our DFT code (6 atoms): 28 s on 16 vCPUs (Intel Xeon).", "G₀W₀ of a doped supercell in our DFT code (54 atoms): 156 s on 16 vCPUs (Intel Xeon)."]}